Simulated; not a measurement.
{"formula": "ScHfCo2Al4", "space_group": "Amm2", "property": "core-level shift in X-ray photoemission", "of": {"line": "Co 2p", "reference": "CoTe₂, in space group 164"}, "method": {"name": "r²SCAN without spin–orbit coupling, with a core electron lifted to the Fermi level on one atom in a supercell of 48 atoms, and the valence electrons relaxed (ΔSCF). Our own script subtracts the reference crystal's result", "program": "VASP 6.6.1", "known_error": "In our tests on 43 lines of metals it missed the measured shifts by 0.3 eV on average, and Pd's and Pt's in intermetallics were about 0.6 too high."}, "notes": ["The sites of Co are numbered as the structure lists them, and a value without a site is the mean over its atoms.", "A positive shift is a higher binding energy than the reference's. The initial-state part is from the level's depth in the ground state, and the screening part is positive where the hole is screened less well than in the reference. Satellites, vibrations and surfaces are left out.", "The level's depth is from the crystal's own cell, and the screening part from two runs of the supercell with the same settings, with the hole and without. There the hole's atom is a species of its own, and the others may have softer PAW files.", "The reference was calculated at its structure as relaxed in r²SCAN+rVV10.", "The remaining notes are on the crystal's structure and ground state.", "r²SCAN puts the magnetic metals Cr, Fe and Co too low in energy beside many of their compounds, so one that has been made can seem unstable, most of all where that element is among its competing phases."], "values": {"binding_energy_from_the_fermi_level_eV": 777.86, "binding_energy_shift_eV": -0.2, "initial_state_part_eV": -0.1, "screening_part_eV": -0.1, "binding_energy_from_the_fermi_level_by_site_eV": {"Co1": 777.8, "Co2": 777.91}, "binding_energy_shift_by_site_eV": {"Co1": -0.26, "Co2": -0.14}, "initial_state_part_by_site_eV": {"Co1": -0.15, "Co2": -0.05}, "screening_part_by_site_eV": {"Co1": -0.11, "Co2": -0.1}, "counted_from": "the Fermi level", "reference_counted_from": "the Fermi level"}, "structure": {"cell": {"a": 6.703, "b": 3.953, "c": 9.336}, "sites": [["Sc", "2a", 0, 0, 0], ["Hf", "2b", 0.5, 0, 0.1324], ["Co", "2a", 0, 0, 0.276], ["Co", "2b", 0.5, 0, 0.8557], ["Al", "4c", 0.198, 0, 0.7156], ["Al", "4c", 0.3027, 0, 0.4176]], "relaxed_in": "r²SCAN", "starting_structure": "a calculated one from the Open Quantum Materials Database"}, "ground_state": {"method": "r²SCAN", "program": "our DFT code", "energy_above_hull_meV_per_atom": 33, "magnetic_order": "none"}, "run_times": {"this_property": ["VASP, r²SCAN ground state with its core levels, 2 runs: 1.9 min (3 atoms, 3,600 k-points) and 4.1 min (8 atoms, 800 k-points) on 16 vCPUs.", "VASP, r²SCAN ΔSCF core-level binding energy from a ground state and a core-hole run, 3 runs: from 12 min (48 atoms, 32 k-points) to 18 min (54 atoms, 25 k-points) on 16 vCPUs, summing to 46 min.", "Together these used 14 vCPU-hours.", "Its runs, timed or not, include those on its reference."]}}